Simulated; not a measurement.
{"molecule": "Cr(OAc)3", "what": "The cross section and rate for the ionisation of tris(acetato)chromium by electrons, with its polarisability, in the gas", "formula": "C6H9CrO6", "ligands": {"OAc": "acetato"}, "about": "Each species is calculated as one molecule in vacuum, in its lowest form found. Molecules are chosen to fill series, and some have never been made.", "series": ["The ions of M(OAc)3, in the gas", "The ions of CrX3, in the gas"], "method": {"structure": "The lowest form found of the neutral, a quartet, from starts that the learned potential OrbMol-v2 proposed. It was relaxed in ωB97X-D3(BJ), in PySCF.", "cross_section": "The binary-encounter-Bethe (BEB) model of Kim and Rudd (Phys. Rev. A 50, 3954), a formula with no fitted constant, on the binding and kinetic energies of Hartree–Fock orbitals from PySCF 2.15.1. Those are in def2-TZVP. The level with the largest share (54%) of the orbital that ωB97X-D3(BJ)'s ion lacks is moved to ωB97M-V's vertical ionisation energy, as is any that lies above that, and the others keep Hartree–Fock's energies, which are often too deep. The rates depend strongly on those levels, so they're rougher than the peak. It's the total over all the ions that a collision gives, but leaves out excitation followed by autoionisation. Orbitals of like energies are listed together. Atoms beyond Ne have that basis uncontracted, and SBKJC core potentials, after Huo and Kim (Chem. Phys. Lett. 319, 576). Ionisation from those cores is left out.", "on_G₀W₀'s_levels": "The same sum, on ωB97X-D3(BJ)'s orbitals in that basis, with their binding energies from PySCF's G₀W₀ (density-fitted, by analytic continuation), and with no level moved. Each estimates a band of the photoelectron spectrum, without spin–orbit coupling, though beyond about 20 eV a real band often breaks up into satellites. Levels that DFT puts deeper than 40 eV only keep DFT's energies, and are marked so. A level's make-up is Löwdin's, in the free atoms' orbitals. Each spin has levels of its own, which only roughly stand for the ion's multiplets.", "dipole_and_polarisability": "ωB97M-V without its VV10 term, in PySCF, with all electrons in x2c-TZVPPall and diffuse functions. The polarisability is the electronic part alone, from the dipole in small static fields."}, "checks_against_measurements": ["On 1 measured peak cross section of a transition metal's compound, BEB on Hartree–Fock's levels is off by 0.30 Å² (2.0%), but that is too few to judge. BEB on G₀W₀'s levels is off by 9.7%.", "The rates, and the cross sections away from the peak, aren't checked.", "On 23 measured first photoelectron bands of transition metals' compounds (mostly closed shells), G₀W₀ is off by a mean of 0.25 eV (2.6%) and at most 0.7 eV, which passes the limit of 5% that was set beforehand. Their deeper levels aren't checked.", "On 16 measured polarisabilities (of hydrides, halides, three metallocenes and OsO4), ωB97M-V is off by a mean of 0.31 Å³ (3.6%), which passes the limit of 6% that was set beforehand, as do its trends. It had no case like this one, so this counts as unchecked."], "vertical_ionisation_energy_eV": {"ωB97M-V": 9.71, "PBE0-D3(BJ)": 9.41, "r²SCAN-D4": 8.88, "B2GP-PLYP-D3(BJ)": 9.37}, "Hartree–Fock_orbitals_[binding_eV,kinetic_eV,electrons]": [[12.7, 64.5, 5], [13.0, 65.2, 4], [13.2, 61.3, 3], [13.9, 65.8, 4], [14.4, 51.9, 2], [15.0, 39.4, 2], [15.0, 54.0, 2], [15.3, 34.8, 2], [15.6, 33.4, 6], [16.7, 83.7, 2], [17.2, 126.0, 1, "moved to the ionisation energy"], [17.4, 38.5, 2], [17.8, 39.5, 2], [18.2, 54.7, 2], [18.7, 49.3, 3], [18.8, 54.9, 6], [19.5, 78.0, 1], [19.6, 86.3, 2], [21.1, 61.7, 6], [27.8, 39.0, 6], [36.2, 77.4, 6], [39.7, 67.3, 6], [59.6, 83.5, 3], [68.4, 85.5, 3], [95.7, 45.9, 1], [103.0, 46.5, 1], [308.1, 436.0, 12], [559.5, 794.4, 12]], "BEB_cross_section_Å²": {"10 eV": 0.00704, "12 eV": 0.0602, "15 eV": 0.827, "20 eV": 4.46, "30 eV": 11.7, "50 eV": 18.9, "70 eV": 21.5, "100 eV": 22.2, "200 eV": 19.2, "500 eV": 12.1, "1000 eV": 7.55}, "its_peak": {"eV": 96, "Å²": 22.3}, "BEB_rate_coefficient_for_Maxwellian_electrons_m³_per_s": {"kT = 2 eV": {"value": 1.4e-16, "with_the_methods'_highest_and_lowest_ionisation_energies": [1.4e-16, 1.6e-16]}, "kT = 3 eV": {"value": 1.7e-15, "with_the_methods'_highest_and_lowest_ionisation_energies": [1.7e-15, 1.8e-15]}, "kT = 5 eV": {"value": 1.6e-14, "with_the_methods'_highest_and_lowest_ionisation_energies": [1.6e-14, 1.6e-14]}, "kT = 10 eV": {"value": 1.1e-13, "with_the_methods'_highest_and_lowest_ionisation_energies": [1.1e-13, 1.1e-13]}}, "on_G₀W₀'s_levels": {"G₀W₀_levels_[binding_eV,kinetic_eV,electrons,make-up]": [[10.3, 116.5, 3, "51% O 2p, 42% Cr 3d"], [11.1, 69.1, 2, "96% O 2p"], [11.4, 65.8, 6, "91% O 2p"], [11.6, 98.3, 2, "54% O 2p, 34% Cr 3d"], [11.7, 62.4, 1, "96% O 2p"], [12.2, 71.2, 4, "70% O 2p"], [12.2, 90.4, 1, "56% O 2p, 38% Cr 3d"], [12.8, 54.9, 1, "60% O 2p, 25% C 2p"], [12.8, 62.0, 1, "53% O 2p, 25% C 2p"], [13.8, 41.4, 2, "40% C 2p, 34% O 2p"], [14.2, 36.8, 2, "44% C 2p, 27% H 1s"], [14.3, 42.2, 2, "43% C 2p, 27% H 1s"], [14.7, 35.4, 6, "49% C 2p, 31% H 1s"], [16.1, 40.2, 3, "47% C 2p, 35% O 2p"], [16.2, 43.0, 1, "42% C 2p, 41% O 2p"], [16.4, 47.3, 4, "43% O 2p, 38% C 2p"], [16.7, 53.0, 10, "50% O 2p, 27% C 2p"], [18.6, 58.8, 6, "37% O 2p"], [24.4, 39.8, 6, "48% C 2s, 24% H 1s"], [30.4, 78.8, 6, "68% O 2s, 26% C 2p"], [33.6, 67.9, 6, "53% O 2s, 24% C 2s"], [52.6, 82.8, 3, "98% Cr 3p", "DFT's"], [56.6, 84.3, 3, "99% Cr 3p", "DFT's"], [82.8, 45.5, 1, "98% Cr 3s", "DFT's"], [86.5, 46.0, 1, "98% Cr 3s", "DFT's"], [281.8, 435.5, 12, "99% C 1s", "DFT's"], [523.2, 793.8, 12, "100% O 1s", "DFT's"]], "BEB_cross_section_Å²": {"12 eV": 0.319, "15 eV": 2.16, "20 eV": 7.25, "30 eV": 15.6, "50 eV": 23.7, "70 eV": 26.3, "100 eV": 26.7, "200 eV": 22.7, "500 eV": 14.1, "1000 eV": 8.75}, "its_peak": {"eV": 90, "Å²": 26.8}, "BEB_rate_coefficient_for_Maxwellian_electrons_m³_per_s": {"kT = 2 eV": 3.2e-16, "kT = 3 eV": 3.3e-15, "kT = 5 eV": 2.6e-14, "kT = 10 eV": 1.5e-13}, "agreement": "Its first level, at 10.20 eV, is 5% above ωB97M-V's vertical ionisation energy. Its peak is 20% above that on Hartree–Fock's levels, and its rate at kT = 3 eV is 89% above theirs."}, "in_ωB97M-V": {"dipole_moment_D": 0.17, "mean_polarisability_Å³": 17.5}, "atoms_in_ωB97X-D3(BJ)_Å": "Cr 0.000 0.000 0.000; O -0.114 1.967 -0.342; C -1.107 2.019 0.456; C -1.843 3.298 0.709; O -1.462 0.924 1.004; H -1.162 4.153 0.610; H -2.632 3.392 -0.054; H -2.315 3.277 1.699; O -0.934 -0.476 -1.703; C 0.200 -0.754 -2.215; C 0.322 -1.279 -3.611; O 1.222 -0.594 -1.469; H -0.487 -0.883 -4.238; H 0.226 -2.376 -3.571; H 1.306 -1.029 -4.028; O 0.060 -1.773 0.924; C 0.903 -1.284 1.746; C 1.513 -2.116 2.831; O 1.225 -0.061 1.581; H 2.422 -2.588 2.425; H 0.818 -2.908 3.138; H 1.799 -1.484 3.681", "run_times": ["ωB97X-D3(BJ) relaxations of a neutral species, with its vibrations, and its single points in four functionals and with spin–orbit coupling, and its ions at that structure, its Hartree–Fock orbitals and its dipole in small fields, in PySCF (22 atoms): 3,881 s on 16 vCPUs (AMD EPYC).", "ωB97X-D3(BJ) single points of a neutral and its cation, with the neutral's Hartree–Fock orbitals and G0W0 levels, in PySCF (22 atoms): 1,051 s on 16 vCPUs (AMD EPYC)."]}